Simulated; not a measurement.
{"formula": "Sr2NiPdGa4", "space_group": "Amm2", "property": "plasma frequency and Fermi velocity", "method": {"name": "r²SCAN", "program": "The DFT code and BoltzTraP2 26.3.1", "known_error": "In our tests on 28 metals, its plasma frequencies missed the measured ones by 13% in the median and were mostly too high, most of all in the magnets Fe and FeSn, at 1.7 and 2.6 times the measured."}, "notes": ["BoltzTraP2 interpolated the bands from 505 irreducible k-points. The sums over the Fermi surface are at 300 K, without spin–orbit coupling. The plasma frequency is Drude's, unscreened. All electrons are taken to have one mean free path λ, which isn't calculated. Correlations that make electrons heavier are left out."], "values": {"plasma_frequency_eV": 3.79, "rms_fermi_velocity_1e5_m_per_s": 5.26, "resistivity_times_mean_free_path_1e-16_ohm_m2": 19.7, "lowest_plasma_frequency_eV": 3.37, "highest_plasma_frequency_eV": 4.37, "resistivity_times_mean_free_path_along_best_axis_1e-16_ohm_m2": 15.5, "resistivity_times_mean_free_path_along_worst_axis_1e-16_ohm_m2": 25.1}, "structure": {"cell": {"a": 7.306, "b": 4.1, "c": 11.193}, "sites": [["Sr", "2a", 0, 0, 0], ["Sr", "2b", 0.5, 0, 0.0966], ["Ni", "2a", 0, 0, 0.2687], ["Pd", "2b", 0.5, 0, 0.8249], ["Ga", "4c", 0.179, 0, 0.722], ["Ga", "4c", 0.2939, 0, 0.3686]], "relaxed_in": "r²SCAN", "starting_structure": "a calculated one from the Open Quantum Materials Database"}, "ground_state": {"method": "r²SCAN", "program": "dft", "energy_above_hull_meV_per_atom": 35, "magnetic_order": "none"}, "notes_on_the_results": {"notes": ["The plasma frequency is 4.37 eV along b, 3.54 along c and 3.37 along a, with a root mean square of 3.79. On their own k-mesh, these sums have 0.42 states per eV and atom at the Fermi level.", "The resistivity times λ is 15.5 × 10⁻¹⁶ Ω m² along b, 20.9 along c and 25.1 along a, with a harmonic mean of 19.7."]}, "run_times": {"this_property": ["r²SCAN single point with band energies (8 atoms, 300 k-points, bands at 102 k-points): 35 s on 4 vCPUs (AMD EPYC).", "r²SCAN single point with band energies, 4 runs (8 atoms, 300 k-points): from 19 s (bands at 505 k-points) to 28 s (bands at 320 k-points) on 16 vCPUs (AMD EPYC), summing to 91 s.", "BoltzTraP2, band interpolation and Boltzmann transport, 3 runs (8 atoms, 6 bands): from 6 s (102 irreducible k-points) to 7 s (505 irreducible k-points) on 4 vCPUs (AMD EPYC), summing to 20 s.", "Together these used 28 vCPU-minutes."]}}